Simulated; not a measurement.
{"step": "Al(C2H5)Br2* → AlBr2* + C2H5*", "face": "Al₃Sc(111)", "about": "Part of a network of reactions for the thermal atomic layer deposition of Al3Sc on itself. The slab was cut from the crystal at rev-vdW-DF2's lattice (a = 4.094 Å), and is 7.3 Å thick, with its lowest 50% of atoms held and Al and Sc outermost. In rev-vdW-DF2 it had the lowest surface energy of 9 endings of 5 low-index faces that aren't polar, each in its smallest cell, at chemical potentials midway between those of the film's equilibria with its two neighbouring solids. In rev-vdW-DF2's tests of this slab with Cl, CO and an adatom, a finer k-mesh than the energies' moved an energy of adsorption by up to 0.03 eV (2.3%), a wider cell (where the site was the same) by 0.04 eV (2.8%), and more held layers by 0.11 eV (7.6%), where the percentages are of those energies' mean size.", "method": "Plane-wave PAW DFT in our DFT code. rev-vdW-DF2 made the structures and vibrations, from starts that learned potentials proposed, and r²SCAN+rVV10, optB88-vdW and RPBE are single points on those structures. optB88-vdW is close kin to rev-vdW-DF2, so their agreement shows little, and RPBE has no dispersion, so it binds large fragments too weakly. A star marks what is adsorbed. Each fragment is alone in its cell on a clean face, where a film that grows is crowded and rough. Energies are electronic, with no zero-point energy unless they say so. The slab is Al48Sc16, with its lowest 32 atoms held, in a cell of 1.16 nm² by 25 Å, with a dipole correction. Its k-mesh is 2×2 shifted for structures and 3×3 shifted for energies, which are extrapolated from a Gaussian smearing of 0.2 eV. Each energy had a search for lower electronic states. rev-vdW-DF2's also tested for a magnet, and the other methods have spin only where it found one. Wavenumbers are with the slab held still, so by the reduced mass the stretch of a bond to one of its atoms is too low, by up to about half where that atom is much the lighter. Reactants and products are each at their lowest found, and apart, from runs that aren't among those timed here. Free molecules and solids were relaxed in rev-vdW-DF2 too, in cells and meshes of their own, and each method has one cutoff for them and the slab. Atoms count as bonded within 1.22 times the sum of their covalent radii plus 0.1 Å, and hollows of different stacking aren't told apart.", "search": "The learned potential PET-MAD began 18 scans and 40 guesses with the bonds half made, and refined the lowest, which it also tried at 24 other places. Another learned potential climbed from 32 copies of the lowest tops. DFT tried 4 of the lowest paths, and a lower one may exist. Moves between sites and conformers are taken to be faster than the step. One calculator jumped between all these structures, which is the likely cause of any warning on its trajectory's energy.", "known_errors": ["Against 15 barriers of small molecules on Ru, Rh, Ir and NiAl, derived from measurements (three are those of functionals that match molecular beams, one of them RPBE), the mean absolute error was 0.41 eV (46% of the mean size) in rev-vdW-DF2, 0.50 (55%) in r²SCAN+rVV10, 0.35 (39%) in optB88-vdW and 0.16 (18%) in RPBE. On average rev-vdW-DF2 put the 7 from the gas 0.56 eV (77%) too low, the 5 splittings on the surface 0.29 eV (31%) too low and the 3 recombinations 0.28 eV (22%) too high. In rev-vdW-DF2, 29 differences between them of over 0.2 eV (0.87 on average) were 58% off, and 86% had the right sign. So rev-vdW-DF2 missed our pass mark (0.2 eV and 25%, with differences under 50% off and 85% right in sign). RPBE met it. Trends between faces are barely tested. No measured case had a halogen, a precursor or a large ligand, or was on Mo or a silicide.", "In all 26 whole reactions that were checked against tabulated enthalpies (of metal halides, carbonyls and RuO₄), all four methods put the way from the gaseous precursor to the film too far uphill, by a mean 1.6 to 1.9 eV a molecule (47% to 57% of the mean size). Their spread doesn't show this error, and how it's shared among the steps is unknown.", "A random 162 steps were searched again on PET-MAD alone, about three times as hard and from another seed. In rev-vdW-DF2 its top was over 0.1 eV lower (about 14% of a typical barrier) in 24, and that much higher in 11. Only 10 of the lower ones were converged saddles that lead to the products, and those were at most 0.5 eV lower.", "As a test of the program alone, VASP made r²SCAN+rVV10 single points on the same structures for 1099 steps of smaller fragments without spin. Its barriers differed from our DFT code's by a mean 0.004 eV (0.6% of their mean size), and by at most 0.03."], "outcome": "The top is a saddle that was converged on DFT's forces, with a negative curvature along its mode. DFT relaxations from its two sides gave the structures before and after it. Those could stop at 0.05 eV/Å, so either may be a shelf and no true minimum.", "top_above_the_reactants_eV": {"rev-vdW-DF2": 0.98, "r²SCAN+rVV10": 0.94, "optB88-vdW": 1.02, "RPBE": 1.03, "range": "0.09 eV, 9% of their mean size (0.08 eV without RPBE)"}, "top_above_the_free_molecule_eV": {"rev-vdW-DF2": -1.07, "r²SCAN+rVV10": -1.17, "optB88-vdW": -1.07, "RPBE": 0.12, "range": "1.29 eV, 150% of their mean size (0.10 eV without RPBE)", "signs": "differ, but only by RPBE's"}, "reaction_energy_eV": {"rev-vdW-DF2": 0.36, "r²SCAN+rVV10": 0.27, "optB88-vdW": 0.41, "RPBE": 0.34, "range": "0.14 eV, 41% of their mean size (0.14 eV without RPBE)", "signs": "agree"}, "rates": {"about": "By transition-state theory, at kT/h over the highest in free energy of the top and the two sides, with no tunnelling, diffusion or count of equivalent paths. Where two fragments meet, a constant is per site, and is to be multiplied by both coverages. The adsorbate's atoms vibrate harmonically on a rigid slab, with imaginary modes and those under 50 cm⁻¹ raised to that, which understates the entropy of what is loosely bound.", "°C": [200, 300, 400], "forward": {"rev-vdW-DF2_zero_point_change_to_the_top_eV": -0.02, "rev-vdW-DF2_prefactor_over_the_top_at_300_°C_per_s": "6.2e+11", "log10_rate_constant_per_s": {"rev-vdW-DF2": [1.5, 3.3, 4.6], "r²SCAN+rVV10": [2.0, 3.7, 4.9], "optB88-vdW": [1.1, 3.0, 4.3], "RPBE": [1.1, 2.9, 4.3], "range": [0.9, 0.8, 0.6], "range_without_RPBE": [0.9, 0.7, 0.6]}}, "backward": {"rev-vdW-DF2_zero_point_change_to_the_top_eV": -0.01, "rev-vdW-DF2_prefactor_over_the_top_at_300_°C_per_s": "3.2e+12", "log10_rate_constant_per_s": {"rev-vdW-DF2": [5.9, 7.1, 7.9], "r²SCAN+rVV10": [5.5, 6.7, 7.6], "optB88-vdW": [6.1, 7.2, 8.0], "RPBE": [5.2, 6.5, 7.4], "range": [0.9, 0.7, 0.6], "range_without_RPBE": [0.6, 0.5, 0.4]}}, "from_the_gas": {"about": "Of an ideal gas that is trapped at every collision, and then either leaves or takes this step, on 15 sites a nm².", "collisions_per_site_and_s_at_10_Pa": [5500.0, 5000.0, 4600.0], "log10_chance_per_collision": {"rev-vdW-DF2": [0.0, 0.0, 0.0], "r²SCAN+rVV10": [0.0, 0.0, 0.0], "optB88-vdW": [0.0, 0.0, 0.0], "RPBE": [-7.3, -7.0, -6.7], "range": [7.3, 7.0, 6.7], "range_without_RPBE": [0.0, 0.0, 0.0]}}}, "in_rev-vdW-DF2": {"apart": {"Al(C2H5)Br2*": "Al to 2 Al and 1 Sc; Br to 1 Sc (×2)", "AlBr2*": "Al to 2 Al and 1 Sc; Br to 1 Sc", "C2H5*": "C to 1 Al and 1 Sc; C to 1 Sc"}, "along_the_path": {"before": {"eV_against_the_top_on_the_structures_mesh": -0.95, "parting_Al1–C4_Å": 1.98, "bonded": "Al to 2 Al and 1 Sc; Br to 1 Al and 1 Sc; Br to 1 Sc"}, "top": {"eV_against_the_top_on_the_structures_mesh": 0.0, "parting_Al1–C4_Å": 2.61, "bonded": "Al to 2 Al and 1 Sc; Br to 1 Sc; C to 1 Al; C to 1 Sc; H to 1 Sc"}, "after": {"eV_against_the_top_on_the_structures_mesh": -0.65, "parting_Al1–C4_Å": 4.39, "bonded": "Al to 2 Al and 1 Sc; Br to 1 Sc; C to 1 Al and 1 Sc; C to 1 Sc"}}, "at_the_top": {"bonds_to_the_slab_Å": {"Al1–Al(s)": [2.55, 2.84], "Al1–Sc(s)": [3.01], "Br3–Sc(s)": [2.88], "C4–Al(s)": [2.17], "C7–Sc(s)": [2.65], "H8–Sc(s)": [2.29]}, "own_bonds_Å": {"Al1–Br2": 2.3, "Al1–Br3": 2.38, "C4–C7": 1.53}, "bader_charge_e": -1.28, "bader_charges_e": {"Al1": 1.03, "Br2": -0.76, "Br3": -0.77, "C4": -0.65, "C7": -0.06}, "work_function_eV": {"clean": 4.43, "with_it": 4.5}, "d_band_centre_of_the_bonded_atoms_when_clean_eV": 1.95, "largest_move_of_a_slab_atom_Å": 0.19, "wavenumbers_cm-1": "140i 26 36 45 56 92 104 122 153 182 223 313 320 328 402 503 894 932 973 1155 1284 1318 1334 1443 1474 2754 2770 2844 2942 2975", "structure_Å": "Al1 0.00 0.00 2.10; Br2 -1.50 -0.32 3.82; Br3 2.22 -0.48 2.83; C4 0.28 2.59 2.19; H5 -0.09 1.88 2.97; H6 1.34 2.75 2.45; C7 -0.53 3.86 2.49; H8 -0.05 4.76 2.04; H9 -0.57 4.10 3.56; H10 -1.59 3.78 2.17; Sc(s) 2.03 -0.60 -0.05; Al(s) -0.90 -0.67 -0.20; Al(s) 0.63 1.96 0.14; Sc(s) -0.87 4.41 -0.08"}}, "notes": ["No barrier was sought between the gas and its adsorbed state."], "run_times": ["a search for a fragment's poses with the learned potential PET-MAD (74 atoms): 544 s on 16 vCPUs (AMD EPYC).", "a search for a step's saddles with the learned potential PET-MAD (74 atoms): 788 s on 16 vCPUs (AMD EPYC).", "rev-vdW-DF2 search for a saddle and its ends in our DFT code, with the learned potential PET-MAD choosing the steps, 2 runs (74 atoms): 350 to 665 s each on 16 vCPUs (AMD EPYC).", "rev-vdW-DF2 relaxation of a slab in our DFT code (64 atoms): 17 s on 16 vCPUs (AMD EPYC).", "rev-vdW-DF2 single point on a slab in our DFT code, with a search for lower electronic states, 3 runs (64 to 74 atoms): 14 to 141 s each on 16 vCPUs (AMD EPYC).", "r²SCAN+rVV10 single point on a slab in our DFT code, with a search for lower electronic states, 2 runs (64 to 74 atoms): 59 to 167 s each on 16 vCPUs (AMD EPYC, Intel Xeon).", "optB88-vdW single point on a slab in our DFT code, with a search for lower electronic states, 2 runs (64 to 74 atoms): 23 to 29 s each on 16 vCPUs (AMD EPYC).", "RPBE single point on a slab in our DFT code, with a search for lower electronic states, 2 runs (64 to 74 atoms): 12 to 38 s each on 16 vCPUs (AMD EPYC, Intel Xeon).", "searches for saddles and their ends with a learned potential, and not DFT (74 atoms): 27 s on one shared H100.", "rev-vdW-DF2 force constants of an adsorbate by finite differences in our DFT code, 2 runs (74 atoms): 231 to 518 s each on 16 vCPUs (AMD EPYC, Intel Xeon)."]}